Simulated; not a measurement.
{"formula": "WMo3Te2Se2S4", "space_group": "P3m1", "property": "electric field gradients and quadrupole couplings", "method": {"name": "r²SCAN+rVV10", "program": "dft", "known_error": "In our tests on 74 crystals, 83 quadrupole couplings of various elements lay typically 10% from the measured ones, and within 25% four times in five, though small ones can be far off."}, "notes": ["The gradients are for atoms at rest. Vzz is the tensor's principal value of largest size. A coupling is the size of eQVzz/h, for the isotope's tabulated quadrupole moment Q (Stone, IAEA, INDC(NDS)-0833, 2021). A site's number counts its element's sites in the structure's order.", "Spin–orbit coupling is left out, which can move the gradients at and beside W and Te. In our tests it moved some heavy elements' by next to nothing, and Bi's in Bi₂Se₃ by over half.", "We haven't compared a gradient at W with measurement, so the known error doesn't cover it."], "caution": "The crystal's structure or ground state is in some doubt; see the notes after the results.", "structure": {"cell": {"a": 3.286, "c": 26.172}, "sites": [["W", "1a", 0, 0, 0], ["Mo", "1a", 0, 0, 0.4852], ["Mo", "1b", "1/3", "2/3", 0.243], ["Mo", "1b", "1/3", "2/3", 0.7419], ["Te", "1a", 0, 0, 0.6694], ["Te", "1a", 0, 0, 0.8145], ["Se", "1a", 0, 0, 0.1795], ["Se", "1a", 0, 0, 0.3066], ["S", "1b", "1/3", "2/3", 0.0583], ["S", "1b", "1/3", "2/3", 0.4271], ["S", "1b", "1/3", "2/3", 0.5433], ["S", "1b", "1/3", "2/3", 0.9417]], "relaxed_in": "r²SCAN+rVV10", "starting_structure": "a calculated one from the Alexandria database"}, "values": {"sites": {"W": {"Vzz_1e21_V_per_m2": -19.7, "asymmetry": 0.0}, "Mo1": {"Vzz_1e21_V_per_m2": -9.15, "asymmetry": 0.0, "isotope": "95Mo", "quadrupole_coupling_size_MHz": 4.87, "highest_NQR_line_MHz": 1.46}, "Mo2": {"Vzz_1e21_V_per_m2": -6.86, "asymmetry": 0.0, "isotope": "95Mo", "quadrupole_coupling_size_MHz": 3.65, "highest_NQR_line_MHz": 1.1}, "Mo3": {"Vzz_1e21_V_per_m2": -1.16, "asymmetry": 0.0, "isotope": "95Mo", "quadrupole_coupling_size_MHz": 0.619, "highest_NQR_line_MHz": 0.186}, "Te1": {"Vzz_1e21_V_per_m2": -19.7, "asymmetry": 0.0}, "Te2": {"Vzz_1e21_V_per_m2": -19.7, "asymmetry": 0.0}, "Se1": {"Vzz_1e21_V_per_m2": -10.4, "asymmetry": 0.0}, "Se2": {"Vzz_1e21_V_per_m2": -10.4, "asymmetry": 0.0}, "S1": {"Vzz_1e21_V_per_m2": -5.74, "asymmetry": 0.0, "Vzz_axis": "along c", "isotope": "33S", "quadrupole_coupling_size_MHz": 9.64, "highest_NQR_line_MHz": 4.82}, "S2": {"Vzz_1e21_V_per_m2": -6.01, "asymmetry": 0.0, "Vzz_axis": "along c", "isotope": "33S", "quadrupole_coupling_size_MHz": 10.1, "highest_NQR_line_MHz": 5.04}, "S3": {"Vzz_1e21_V_per_m2": -5.81, "asymmetry": 0.0, "Vzz_axis": "along c", "isotope": "33S", "quadrupole_coupling_size_MHz": 9.75, "highest_NQR_line_MHz": 4.87}, "S4": {"Vzz_1e21_V_per_m2": -5.58, "asymmetry": 0.0, "Vzz_axis": "along c", "isotope": "33S", "quadrupole_coupling_size_MHz": 9.36, "highest_NQR_line_MHz": 4.68}}}, "ground_state": {"method": "r²SCAN+rVV10", "program": "dft", "energy_above_hull_meV_per_atom": 58, "magnetic_order": "none"}, "notes_on_the_results": {"notes": ["By Löwdin's projections, S1's p orbital along the axis of Vzz holds 1.56 electrons, and the two across it 1.41 each on average; S2's p orbital along the axis of Vzz holds 1.55 electrons, and the two across it 1.39 each on average; S3's p orbital along the axis of Vzz holds 1.56 electrons, and the two across it 1.40 each on average. These counts move charge from anions to cations, so they compare only between sites with like neighbours, and to about 0.03 electron. In our tests an imbalance of under 0.2 electron followed the gradient poorly.", "At W, Mo1, Mo2, Mo3, Te1, Te2, Se1 and Se2, a coarser mesh of k-points may change the gradient by up to a quarter, or by 0.04 × 10²¹ V/m² where it is small.", "The remaining notes are on the crystal's structure and ground state.", "The ground state's bands, in r²SCAN+rVV10, touch or overlap only slightly, and that functional can close a real gap."]}, "run_times": {"this_property": ["r²SCAN+rVV10 single point with electric field gradients, 2 runs (12 atoms): 25 s (450 k-points) and 34 s (900 k-points) on 16 vCPUs (AMD EPYC).", "r²SCAN+rVV10 single point (12 atoms, 450 k-points): 19 s on 16 vCPUs (AMD EPYC).", "Together these used 21 vCPU-minutes."]}}